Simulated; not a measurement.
{"series": "Fe adatoms on Si(100), with different endings", "what_changes": "the surface's ending", "about": "These values are gathered from the members' own records, and the series may have further members that aren't given here. A pair of members is compared in the methods that have both. The methods disagree on it if two put it in opposite orders, each by more than any stated margin, and it's otherwise too close to tell if one is within that margin. Signs are counted likewise. A percentage is null where the mean size is within the margin. Agreement between methods doesn't show that they're right.", "quantities": [{"quantity": "adsorption energy, in eV", "methods_and_checks": ["Plane-wave PAW in the DFT code. Sites and paths were searched on a learned potential that was corrected to each member's first method, and were converged in every semilocal one, while any hybrid's values are single points. An adsorption energy is from the clean slab and the free atom, and is negative where the atom binds. Against 26 measured adsorption energies of metal atoms, nearly all on metals, r²SCAN+rVV10's median error is 26% (0.53 eV; always guessing the measured median gives 15%), and it binds too strongly in 21. That misses our mark of 10%."], "members": [{"member": "Si(100)-(2×1), with one Cl on each dimer atom", "note": "Its own record lists a doubt, and the adatom is only metastable on the surface. A rearranged structure has an adsorption energy of -3.23 eV in r²SCAN+rVV10.", "r²SCAN+rVV10": -2.933, "rev-vdW-DF2": -3.226, "PBEsol": -4.213, "HSE06+D3(BJ)": -1.542}, {"member": "Si(100)-(2×1), with one H on each dimer atom", "note": "Its own record lists a doubt, and the adatom is only metastable on the surface. A rearranged structure has an adsorption energy of -3.21 eV in r²SCAN+rVV10. The search's lowest site opens no bond of the surface's caps. A separate start, with the atom inside one of the surface's bonds to H, ended with one Si–H bond open, 1.58 eV higher in r²SCAN+rVV10. That is only a local minimum, and other such structures, which can be far lower, weren't sought.", "r²SCAN+rVV10": -2.852, "rev-vdW-DF2": -3.13, "PBEsol": -4.102, "HSE06+D3(BJ)": -1.476}, {"member": "Si(100)-(2×1), with one OH and one H on each dimer, and every OH on the same side of the row", "note": "Its own record lists a doubt, and the adatom is only metastable on the surface. A rearranged structure has an adsorption energy of -3.26 eV in r²SCAN+rVV10. The search's lowest site opens no bond of the surface's caps. A separate start, with the atom inside one of the surface's bonds to H, ended with one O–H bond open, 0.24 eV higher in r²SCAN+rVV10. That is only a local minimum, and other such structures, which can be far lower, weren't sought.", "r²SCAN+rVV10": -3.049, "rev-vdW-DF2": -3.373, "PBEsol": -4.365, "HSE06+D3(BJ)": -1.645}, {"member": "bare Si(100), with buckled dimers (p(2×2))", "note": "Its own record lists a doubt, and the adatom is only metastable on the surface. A rearranged structure has an adsorption energy of -4.87 eV in r²SCAN+rVV10.", "r²SCAN+rVV10": -3.599, "rev-vdW-DF2": -3.911, "PBEsol": -4.849, "HSE06+D3(BJ)": -2.07}], "agreement": {"margin": 0.02, "all methods": {"on_each_member's_sign": {"agree": 4, "disagree": 0}, "on_each_pair's_order": {"agree": 6, "disagree": 0}}, "rev-vdW-DF2 against r²SCAN+rVV10": {"on_each_member's_sign": {"agree": 4, "disagree": 0}, "on_each_pair's_order": {"agree": 6, "disagree": 0}, "mean_difference": -0.302, "mean_absolute_difference_as_percent_of_the_mean_size": 9.7, "mean_absolute_difference_in_changes_between_members_as_percent_of_their_mean_size": 6.7}, "PBEsol against r²SCAN+rVV10": {"on_each_member's_sign": {"agree": 4, "disagree": 0}, "on_each_pair's_order": {"agree": 6, "disagree": 0}, "mean_difference": -1.27, "mean_absolute_difference_as_percent_of_the_mean_size": 41.0, "mean_absolute_difference_in_changes_between_members_as_percent_of_their_mean_size": 9.7}, "HSE06+D3(BJ) against r²SCAN+rVV10": {"on_each_member's_sign": {"agree": 4, "disagree": 0}, "on_each_pair's_order": {"agree": 6, "disagree": 0}, "mean_difference": 1.43, "mean_absolute_difference_as_percent_of_the_mean_size": 45.8, "mean_absolute_difference_in_changes_between_members_as_percent_of_their_mean_size": 20.0}}}]}